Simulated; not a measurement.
{"formula": "RhCu2Al7", "space_group": "P4/mnc", "property": "relaxed structure and formation energy", "method": {"name": "r²SCAN", "program": "dft", "known_error": "On alloys and other crystals with few anions or none in our tests, it missed measured formation enthalpies by 0.05 eV per atom and volumes by 1.5% on average. Its competing phases and elements may have used any of our builds. Put on one zero, their energies agreed within 0.13 meV per atom in nine of ten, but about one magnetic run in fifty ended in another state."}, "notes": ["A learned potential took the relaxation's first steps, and DFT finished it. No distortion of lower symmetry was looked for, except any that an order of spins or orbitals brings, so the crystal may be unstable against one.", "The hull is built from a list of measured and predicted phases of these elements, in the same method. Most of those were relaxed by a learned potential and then loosely by DFT, which in a few left the potential's cell as it was.", "In our tests the cohesive energies of 22 transition metals missed by 0.4 eV per atom on average, and a compound carries its elements' errors in proportion.", "The states at the Fermi level are averaged over about 0.1 eV.", "A label such as Al1 counts that element's sites, in the structure's order.", "The formation energy is relative to fcc Rh, fcc Cu and fcc Al.", "Our list of phases has no other structure of this formula, so none was compared.", "The relaxed crystal is itself among the listed phases, one from the Materials Project."], "values": {"formation_energy_eV_per_atom": -0.398, "energy_above_hull_meV_per_atom": 9, "cohesive_energy_eV_per_atom": 4.24, "band_gap_eV": 0.0, "states_at_fermi_level_per_eV_per_atom": 0.23, "unenhanced_sommerfeld_coefficient_mJ_per_K2_per_mol_of_atoms": 0.53, "density_g_per_cm3": 4.64, "volume_Å3_per_atom": 14.98, "magnetic_order": "none", "dimensions_of_bonding": 3, "is_polar": false, "nearest_neighbours_Å": {"Rh–Al": 2.51, "Cu–Al": 2.53}, "neighbours": {"Rh": "9 Al (1 at 2.51 and 8 at 2.53 Å)", "Cu": "8 Al (4 at 2.53, 2 at 2.57 and 2 at 2.61 Å) and 2 Cu at 2.56 Å", "Al1": "1 Rh at 2.51 Å, 4 Cu at 2.61 Å and 8 Al (4 at 2.96 and 4 at 3.03 Å)", "Al2": "2 Rh at 2.53 Å and 9 Al at 2.69 to 3.19 Å", "Al3": "1 Rh at 2.53 Å, 3 Cu (2 at 2.53 and 1 at 2.57 Å) and 8 Al at 2.72 to 3.19 Å"}, "lowest_mixture_of_other_formulas": [{"formula": "CuAl2", "space_group": "Fm-3m", "share_of_atoms": 0.6, "formation_energy_eV_per_atom": -0.211, "structure_is_from": "the Materials Project"}, {"formula": "Rh2Al5", "space_group": "P6_3/mmc", "share_of_atoms": 0.263, "formation_energy_eV_per_atom": -0.797, "structure_is_from": "the Materials Project"}, {"formula": "Rh2Al9", "space_group": "P2_1/c", "share_of_atoms": 0.138, "formation_energy_eV_per_atom": -0.517, "structure_is_from": "the Materials Project"}], "energy_above_that_mixture_meV_per_atom": 9}, "structure": {"cell": {"a": 6.373, "c": 14.751}, "sites": [["Rh", "4e", 0, 0, 0.2024], ["Cu", "8h", 0.2317, 0.4055, 0], ["Al", "4e", 0, 0, 0.3726], ["Al", "8g", 0.351, 0.851, 0.25], ["Al", "16i", 0.0864, 0.699, 0.0973]], "relaxed_in": "r²SCAN", "before_relaxation": {"source": "a calculated one from the Materials Project", "space_group": "P4/mnc", "cell": {"a": 6.37, "c": 14.719}, "sites": [["Rh", "4e", 0, 0, 0.2021], ["Cu", "8h", 0.2321, 0.4054, 0], ["Al", "4e", 0, 0, 0.3726], ["Al", "8g", 0.3509, 0.8509, 0.25], ["Al", "16i", 0.0866, 0.6988, 0.0972]]}}, "notes_on_the_results": {"notes": ["No lower state came from starting with parallel spins."]}, "run_times": {"relaxation_and_ground_state": ["The learned potential PET-MAD, first guess at the structure, which DFT may not use (40 atoms): 17 s on 4 vCPUs (Intel Xeon).", "r²SCAN single point, 2 runs (40 atoms, spin-polarised): 3 s (16 k-points) and 3 s (64 k-points, light settings) on one H100 GPU.", "r²SCAN single point, 3 runs (40 atoms): from 19 s (64 k-points, light settings) to 52 s (144 k-points) on 4 vCPUs (Intel Xeon 6975P-C), summing to 1.9 min.", "r²SCAN relaxation (40 atoms, 64 k-points, 5 steps): 4 s on one H100 GPU.", "r²SCAN relaxation (40 atoms, 144 k-points, 5 steps): 26 s on 16 vCPUs (AMD EPYC).", "r²SCAN single point with band energies (40 atoms, 72 k-points, bands at 63 k-points): 3 s on one H100 GPU.", "Together these used 16 vCPU-minutes and 13 s of an H100."]}}